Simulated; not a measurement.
{"fragment": "TaCl5", "formula": "TaCl5", "covered_by": "Ta*, 27 in the cell, or 17.7 a nm²", "face": "TaSi₂(10-12)", "about": "Part of a network of reactions for the thermal atomic layer deposition of TaSi2 on itself. The slab was cut from the crystal at rev-vdW-DF2's lattice (a = 4.800, c = 6.586 Å), and is 7.6 Å thick, with its lowest 52% of atoms held and Si outermost. In rev-vdW-DF2 it had the lowest surface energy of 24 endings of 6 low-index faces that aren't polar, each in its smallest cell, at chemical potentials midway between those of the film's equilibria with its two neighbouring solids. In rev-vdW-DF2's tests of this slab with Cl, CO and an adatom, a finer k-mesh than the energies' moved an energy of adsorption by up to 0.009 eV (0.6%), a wider cell (where the site was the same) by 0.01 eV (0.7%), and more held layers by 0.06 eV (3.8%), where the percentages are of those energies' mean size.", "method": "Plane-wave PAW DFT in our DFT code. rev-vdW-DF2 made the structures and vibrations, from starts that learned potentials proposed, and r²SCAN+rVV10, optB88-vdW and RPBE are single points on those structures. optB88-vdW is close kin to rev-vdW-DF2, so their agreement shows little. RPBE has no dispersion, so it binds large fragments too weakly, to the slab and to each other. A star marks what is adsorbed. Energies are electronic, with no zero-point energy unless they say so. PET-MAD ran with D3 dispersion. The slab is Ta27Si60, with its lowest 45 atoms held, in a cell of 1.53 nm² by 27.5 Å, with a dipole correction. Its k-mesh is 2×2 shifted for structures and 3×3 shifted for energies, which are extrapolated from a Gaussian smearing of 0.2 eV. Each energy had a search for lower electronic states. rev-vdW-DF2's also tested for a magnet, and the other methods have spin only where it found one. In a bond or a structure the slab's atoms are marked (s) and the layer's (l), and z is from the slab's highest atom under the layer alone. Atoms count as bonded within 1.22 times the sum of their covalent radii plus 0.1 Å, and hollows of different stacking aren't told apart. Wavenumbers are with the slab held still, so by the reduced mass the stretch of a bond to one of its atoms is too low, by up to about half where that atom is much the lighter. The layer is held still too, so the stretch of a heavy atom's bond to one of its light atoms can be several times too low. The layer serves as the surface. Its atoms stay near their places in the lowest arrangement found in which all touch the slab, and none of the slab's moves by over about 1.8 Å. Each energy is taken against that layer alone. Whatever the equation names is added to the whole layer. Whether such a layer would form, or last at a process's temperature, isn't tested here.", "the_layer_alone_in_rev-vdW-DF2": {"copies_by_their_bonds": {"Ta to 1 Si": 9, "Ta to 3 Si and 1 Ta": 4, "Ta to 3 Si and 2 Ta": 3, "Ta to 2 Si and 1 Ta": 3, "Ta to 4 Si and 3 Ta": 3, "Ta to 5 Si and 2 Ta": 3, "Ta to 2 Si": 2}, "contacts_of_bonding_length_between_copies": {"Ta–Ta": 88}, "it_rebuilds_the_face": "It moves atoms of the slab by up to about 1.7 Å."}, "known_errors": ["Against 9 binding energies of H, O and small molecules on Ru, Rh and Ir, derived from measurements, the mean absolute error was 0.33 eV (29% of the mean size) in rev-vdW-DF2, 0.49 (43%) in r²SCAN+rVV10, 0.33 (29%) in optB88-vdW and 0.29 (25%) in RPBE. In rev-vdW-DF2, all of them were too strong. RPBE's error is mostly that of NH₃ and two alkanes, which it binds too weakly or not at all. In rev-vdW-DF2, 7 differences between them of over 0.2 eV (0.61 on average) were 25% off, and 100% had the right sign. So rev-vdW-DF2 missed our pass mark (0.2 eV and 25%, with differences under 50% off and 85% right in sign). Trends between faces are barely tested. No measured case had a halogen, a precursor or a large ligand, or was on Mo or a compound.", "In all 26 whole reactions that were checked against tabulated enthalpies (of metal halides, carbonyls and RuO₄), all four methods put the way from the gaseous precursor to the film too far uphill, by a mean 1.6 to 1.9 eV a molecule (47% to 57% of the mean size). Their spread doesn't show this error, and how it's shared among the steps is unknown.", "That check is of clean faces. Among spectators only two values were checked, water's binding among O on Ru and CO's barrier to burning among O on Rh (with 0.44 of a layer, against the measured 0.5), and the mean absolute error was 0.18 eV (20% of the mean size) in rev-vdW-DF2, 0.33 (37%) in r²SCAN+rVV10, 0.18 (21%) in optB88-vdW and 0.27 (30%) in RPBE. These are too few for a pass.", "A lower arrangement may exist. A fragment that is no step's reactant has seldom had such a start.", "Of 161 random states and tops on covered faces, a search twice as long from another seed found one lower by over 0.1 eV for 29 (18%), by 1.12 eV at most, and only a higher one for 25. It found one for 1 of the 2 that had none.", "In 14 random cases with no spin in the narrower cells, VASP's r²SCAN+rVV10 gave the saddles' heights over their two ends within 0.008 eV of this program's on average (1.0% of their mean size), and 0.04 eV at worst."], "search": "The learned potential PET-MAD relaxed 112 starts, and then 96 changes to the lowest. The starts brought the free molecule down onto the layer, and as that could bond its centre to the surface, 72 more were docked. Another learned potential relaxed the lowest again, with more starts. DFT relaxed 5 of the proposed structures.", "reaction": "TaCl5(g) → TaCl5*", "its_energy_eV": {"covered": {"r²SCAN+rVV10": -6.87, "optB88-vdW": -6.21, "RPBE": -4.68, "signs": "agree"}, "clean": {"rev-vdW-DF2": -1.81, "r²SCAN+rVV10": -1.86, "optB88-vdW": -1.66, "RPBE": -0.06}}, "rise_from_the_clean_face_eV": {"rev-vdW-DF2": -4.36, "r²SCAN+rVV10": -5.01, "optB88-vdW": -4.55, "RPBE": -4.62, "range": "0.65 eV, 14% of their mean size (0.65 eV without RPBE)", "signs": "agree"}, "in_rev-vdW-DF2": {"bonded": "Ta to 5 Ta; Cl to 2 Ta (×2); Cl to 1 Ta (×2)", "bonded_on_the_clean_face": "Ta to 5 Si and 2 Ta; Cl to 1 Si (×2); Cl to 1 Ta (×2)", "bonds_to_the_slab_Å": {"Ta1–Ta(l)": [2.75, 3.16, 3.27, 3.3, 3.44], "Cl3–Ta(l)": [2.53, 2.67], "Cl4–Ta(l)": [2.5, 2.66], "Cl5–Ta(l)": [2.43], "Cl6–Ta(l)": [2.41]}, "own_bonds_Å": {"Ta1–Cl2": 2.42, "Ta1–Cl3": 2.62, "Ta1–Cl4": 2.58, "Ta1–Cl5": 2.48, "Ta1–Cl6": 2.53}, "bader_charge_e": -1.75, "bader_charges_e": {"Ta1": 1.36, "Cl2": -0.58, "Cl3": -0.66, "Cl4": -0.65, "Cl5": -0.61, "Cl6": -0.61}, "work_function_eV": {"the_layer_alone": 4.36, "with_it": 4.91}, "wavenumbers_cm-1": "46 57 65 98 105 115 121 124 148 182 206 213 234 244 263 281 288 303", "structure_Å": "Ta1 0.00 0.00 3.90; Cl2 -0.03 -0.29 6.30; Cl3 -1.22 -2.32 4.04; Cl4 -2.45 0.64 4.38; Cl5 1.38 2.00 4.39; Cl6 2.20 -1.22 4.10; Ta(l) -2.12 1.95 2.28; Ta(l) 0.50 2.62 2.21; Ta(l) -0.25 -0.08 1.16; Ta(l) -2.67 -0.95 2.26; Ta(l) 2.38 -1.16 1.69; Ta(l) -1.01 -3.68 1.92"}, "doubts": ["Some of these results are doubtful; see the notes after them."], "notes_on_the_results": {"doubts": ["TaCl5* moves an atom of the slab or the layer by 0.95 Å, so it doesn't simply lie on the face as that was cut.", "In rev-vdW-DF2 2 of 5 starts of TaCl5* didn't stay as they were. The lowest of those became TaCl4* + Cl*, 0.54 eV below the given state, which may be short-lived.", "On PET-MAD 88 of 112 starts of TaCl5* broke up, so it may split as it lands. Its state is only the lowest that stayed whole."]}, "run_times": ["a search for a fragment's layers with the learned potential PET-MAD (117 atoms): 2,686 s on 16 vCPUs (AMD EPYC).", "anneals by molecular dynamics, and relaxations with a learned potential, and not DFT (114 atoms): 105 s on one shared H100.", "relaxations with a learned potential, and not DFT, 2 runs (114 to 120 atoms): 2 to 17 s each on one shared H100.", "rev-vdW-DF2 relaxation of a slab in our DFT code, 10 runs (114 to 120 atoms): 223 to 1,259 s each on 16 vCPUs (AMD EPYC, Intel Xeon).", "rev-vdW-DF2 single point on a slab in our DFT code, with a search for lower electronic states, 2 runs (114 atoms): 65 to 702 s each on 16 vCPUs (AMD EPYC).", "a search for a fragment's poses with the learned potential PET-MAD (120 atoms): 1,658 s on 16 vCPUs (AMD EPYC).", "a run of our DFT code that needed more memory, 2 runs (114 to 120 atoms): 226 to 266 s each on 16 vCPUs (AMD EPYC).", "rev-vdW-DF2 single point on a slab in our DFT code, with a search for lower electronic states, 2 runs (114 to 120 atoms): 350 to 567 s each on 32 vCPUs (AMD EPYC, Intel Xeon).", "r²SCAN+rVV10 single point on a slab in our DFT code, with a search for lower electronic states, 2 runs (114 to 120 atoms): 786 to 859 s each on 16 vCPUs (AMD EPYC, Intel Xeon).", "optB88-vdW single point on a slab in our DFT code, with a search for lower electronic states, 2 runs (114 to 120 atoms): 263 to 466 s each on 16 vCPUs (Intel Xeon).", "RPBE single point on a slab in our DFT code, with a search for lower electronic states, 2 runs (114 to 120 atoms): 115 to 189 s each on 16 vCPUs (AMD EPYC).", "rev-vdW-DF2 force constants of an adsorbate by finite differences in our DFT code (120 atoms): 1,512 s on 16 vCPUs (AMD EPYC)."]}